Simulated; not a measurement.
{"formula": "V2CrGe", "space_group": "P4_2/mmc", "property": "magnetic ground state among collinear orders", "method": {"name": "r²SCAN", "program": "dft", "known_error": "On metals of V to Ni other than oxides and halides in our tests, it told rightly whether a magnet has a net moment or is an antiferromagnet in 82 of 96, made strong magnets' net moments 14% too large on average, and gave moments to 13 of 22 that have no magnetic order. Its competing phases and elements may have used any of our builds. Put on one zero, their energies agreed within 0.13 meV per atom in nine of ten, but about one magnetic run in fifty ended in another state."}, "notes": ["The moments are spins alone, and a site's is that within a sphere whose radius is about 0.4 of its atom's shortest bond.", "r²SCAN puts the magnetic metals Cr, Fe and Co too low in energy beside many of their compounds, so one that has been made can seem unstable, most of all where that element is among its competing phases.", "Plain r²SCAN's moments in the antiferromagnetic metals that we tested were about right where the measured ones are large, but 1 to 2 μB too high where those are about 2 μB or less. Plain r²SCAN also gives moments, small or large, to many metals that have no magnetic order."], "caution": "Some of these results are doubtful; see the notes after them.", "structure": {"cell": {"a": 4.698, "c": 4.699}, "sites": [["V", "4j", 0.247, 0, 0], ["Cr", "2f", 0.5, 0.5, 0.25], ["Ge", "2c", 0, 0.5, 0]], "relaxed_in": "r²SCAN", "starting_structure": "a calculated one from the Open Quantum Materials Database"}, "values": {"magnetic_order": "antiferromagnetic", "kind_of_order_is_decided_in_this_method": true, "net_moment_μB_per_formula_unit": 0.0, "site_moments_μB": {"Cr": [1.82, -1.82]}, "list_of_orders": [{"order": "the ground state's order (spins opposed in all of the Cr–Cr pairs at 2.34 Å, all at 4.66 Å and none at 4.68 Å)", "energy_meV_per_magnetic_atom": -36}, {"order": "spins opposed in all of the Cr–Cr pairs at 2.34 Å, none at 4.66 Å and none at 4.68 Å (1.4 μB on Cr)", "energy_meV_per_magnetic_atom": -34}, {"order": "no moments", "energy_meV_per_magnetic_atom": 0}]}, "ground_state": {"method": "r²SCAN", "program": "dft", "energy_above_hull_meV_per_atom": 19}, "notes_on_the_results": {"notes": ["By their coarse meshes of k-points, the list's energies can be several meV off.", "Spins are opposed in all of the Cr–Cr pairs at 2.35 Å. The spins form alternating (112) layers, 1.9 Å apart.", "This is the lowest state found from 19 collinear starts. The list's distances and energies, per Cr, are from rougher runs with fewer k-points, on the structure relaxed from parallel spins. With the two compared states relaxed and with the full k-points, this state lies 51 meV per Cr below the state without moments."]}}